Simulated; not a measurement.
{"material": "A free film of tetragonal (P4₂/nmc) HfO2 with (101) faces, 6 layers of cations thick, at its crystal's own lattice, bare, doped with 1 × (1 Y for Hf and 1 interstitial H) in the cell", "series": ["A free film of tetragonal (P4₂/nmc) HfO2 with (101) faces, 6 layers of cations thick, at its crystal's own lattice, bare, doped with 1 × (a dopant's neutral group) in the cell. What changes is the dopant.", "A free film of HfO2, 6 layers of cations thick, with 4 in each, at its crystal's own lattice, doped with 1 × (1 Y for Hf and 1 interstitial H) in the cell. What changes is the phase and its face.", "A free film of a compound in the phase tetragonal (P4₂/nmc) with (101) faces, 6 layers of cations thick, at its crystal's own lattice, bare, doped with 1 × (1 Y for the host's cation and 1 interstitial H) in the cell. What changes is the compound."], "method": "Plane-wave PAW DFT in VASP 6.6.1, with static nuclei and a 600 eV cutoff, on a neutral periodic film of Hf23YO48H with 14 Å of vacuum and a dipole correction. It was cut from the crystal's r²SCAN+rVV10 structure (indexed on a cell of 3.565, 3.565 and 5.157 Å at 90.0°, 90.0° and 90.0°), with a face of 7.131 × 7.212 Å at 60.4°. Energies are on a 1×2 k-mesh that is shifted off Γ. Levels are on a 2×2 one with Γ, which can miss a band's edge, and so are HSE06's energies, as differences from r²SCAN+rVV10's. One-shot HSE06 is HSE06's energy and levels on r²SCAN+rVV10's orbitals, without self-consistency. There is no vibrational energy, substrate or electrode. The cell has 24 cation sites, 4 in each layer, so the dopants aren't dilute. At each depth the learned potential PET-MAD, with an electrostatic term of ours, searched their sites and surroundings, from the undoped film's r²SCAN+rVV10 structure. The dopants stay in the named layers of cations, or for an anion beside them, and anything that only balances their charge may lie about a layer further. The middle is only 2 layers under a face's, so it isn't the bulk. It is both central layers, which dopants may share, so the sign of the vacuum's step there can depend on which the search took. r²SCAN+rVV10 relaxed the lowest few, with every atom free and steps from PET-MAD, and the other functionals' values are single points on the lowest that keeps the phase, or failing that the lowest. For the solution energy the undoped film takes up 1 cation of bixbyite Y2O3 and 0.5 H2O and gives off 1 cation of monoclinic HfO2, with molecules as free ones at 0 K. By our own mark, a doped film keeps its phase if the bonds of the half of its cations that lie furthest from the dopants are, as vectors, within 0.16 Å of the undoped film's on average.", "known_errors": ["r²SCAN+rVV10's segregation energies, against 4 estimated from annealed surfaces (Y in ZrO2 and Al2O3, Ca in MgO and Mg in Al2O3): 143% off on average (our mark is 50%), and 3 are too large in size; 4 of 4 have the right sign. This missed our marks. Their trends across dopants, and the solution energies, are unchecked.", "The crystals' ionisation energies in HSE06, one-shot or self-consistent, against 9 from photoemission on oxides and GaN: 7% off on average (our mark is 10%), and 3 are too large in size; the changes between them are 71% off (mark 50%), and 24 of 27 go the right way. This missed our marks.", "A search with twice the effort, from another seed, found a lower form, by over 0.05 eV a cell, in 3 of 35 of the dopants' depths that keep their phase. The largest gain was 1.05 eV a cell, or 70% of their mean solution energy.", "In PBEsol, Quantum ESPRESSO's energies for each area differ from VASP's by 1.1% on average, in 82 of our bare films.", "On average over the 348 of our bare HfO2 films that had both, one-shot HSE06 differs from self-consistent HSE06 by 0.3% in the energy for each area, +0.05 eV (+0.6%) in the ionisation energy and +0.13 eV (+2.5%) in the gap.", "Another code, our DFT code, with its own PAW files, puts the polar, antipolar and tetragonal crystals' r²SCAN+rVV10 energies over the monoclinic's within 2.1 meV per cation of VASP's, and within 3.5%.", "A dopant's own empty level may be further off. One-shot gaps are wider than self-consistent ones by 10% in TiO2, 32% in CeO2, and within 5% of them in our other compounds that had both.", "A doped film often has several nearly tied forms, and which is lowest can change the vacuum's step by 1 eV, or as much as its whole size."], "doubts": ["Some of these results are doubtful; see the notes after them."], "thickness_at_the_crystal's_density_nm": 1.76, "segregation_energy_eV_per_Y": {"about": "The film's energy with the dopants there, over that with them in its middle.", "in the top layer": {"r²SCAN+rVV10": -2.389, "r²SCAN": -2.3, "PBEsol": -2.16, "LDA": -2.275, "one-shot HSE06": -2.311, "methods_agree_on_the_sign": "yes"}, "in the second layer": {"r²SCAN+rVV10": -0.646, "r²SCAN": -0.662, "PBEsol": -0.646, "LDA": -0.703, "one-shot HSE06": -0.729, "methods_agree_on_the_sign": "yes"}}, "about_the_edges": "Against the vacuum beside each face. The film's own edges are its last filled and first empty levels, wherever in the film they lie.", "the_undoped_film's_own_edges_eV": {"r²SCAN+rVV10": {"top": {"ionisation_energy": 7.16, "electron_affinity": 2.4}, "bottom": {"ionisation_energy": 7.15, "electron_affinity": 2.4}, "gap": 4.76}, "one-shot HSE06": {"top": {"ionisation_energy": 7.91, "electron_affinity": 1.93}, "bottom": {"ionisation_energy": 7.9, "electron_affinity": 1.93}, "gap": 5.97}}, "about_the_sites": "Coordinations are Hoppe's effective ones, with their weighted bond lengths, and charges are Bader's.", "with_the_dopants": {"in the top layer": {"search": "PET-MAD relaxed 578 starts, of which 63 left the phase, and r²SCAN+rVV10 relaxed 4. Of PET-MAD's starts, 4 came from the forms that like dopants or hosts take. The others ended -0.44 (out of the phase), +0.00 and +0.01 eV from this one.", "r²SCAN+rVV10_change_in_the_bonds_far_from_them_A": 0.01, "that_change_in_each_layer_from_the_top_A": [0.23, 0.12, 0.05, 0.02, 0.01, 0.01], "solution_energy_eV_per_Y": {"r²SCAN+rVV10": -2.067, "r²SCAN": -1.947, "PBEsol": -1.831, "LDA": -2.132, "one-shot HSE06": -1.852, "methods_agree_on_the_sign": "yes"}, "change_from_the_undoped_film_in_the_top's_vacuum_over_the_bottom's_eV": {"r²SCAN+rVV10": -1.47, "r²SCAN": -1.47, "PBEsol": -1.42, "LDA": -1.45}, "the_film's_own_edges_eV": {"r²SCAN+rVV10": {"top": {"ionisation_energy": 5.69, "electron_affinity": 1.1}, "bottom": {"ionisation_energy": 7.16, "electron_affinity": 2.56}, "gap": 4.6}, "one-shot HSE06": {"top": {"ionisation_energy": 6.44, "electron_affinity": 0.94}, "bottom": {"ionisation_energy": 7.91, "electron_affinity": 2.41}, "gap": 5.5}}, "r²SCAN+rVV10_sites": [{"what": "Y", "depth_under_the_top_layer_A": -0.08, "coordination": 6.8, "bond_A": 2.314, "bader_charge_e": 2.27}, {"what": "H", "depth_under_the_top_layer_A": -2.17, "distances_to_those_before_A": [3.11]}]}, "in the second layer": {"search": "PET-MAD relaxed 729 starts, of which 298 left the phase, and r²SCAN+rVV10 relaxed 4. Of PET-MAD's starts, 3 came from the forms that like dopants or hosts take. The others ended -0.63 (out of the phase), +0.00 and +0.15 eV from this one.", "r²SCAN+rVV10_change_in_the_bonds_far_from_them_A": 0.02, "that_change_in_each_layer_from_the_top_A": [0.57, 0.37, 0.12, 0.04, 0.01, 0.01], "solution_energy_eV_per_Y": {"r²SCAN+rVV10": -0.325, "r²SCAN": -0.31, "PBEsol": -0.318, "LDA": -0.561, "one-shot HSE06": -0.27, "methods_agree_on_the_sign": "yes"}, "change_from_the_undoped_film_in_the_top's_vacuum_over_the_bottom's_eV": {"r²SCAN+rVV10": 0.53, "r²SCAN": 0.53, "PBEsol": 0.47, "LDA": 0.48}, "the_film's_own_edges_eV": {"r²SCAN+rVV10": {"top": {"ionisation_energy": 6.99, "electron_affinity": 2.91}, "bottom": {"ionisation_energy": 6.46, "electron_affinity": 2.38}, "gap": 4.08}, "one-shot HSE06": {"top": {"ionisation_energy": 7.75, "electron_affinity": 2.43}, "bottom": {"ionisation_energy": 7.22, "electron_affinity": 1.9}, "gap": 5.32}}, "r²SCAN+rVV10_sites": [{"what": "Y", "depth_under_the_top_layer_A": 2.91, "coordination": 7.8, "bond_A": 2.345, "bader_charge_e": 2.26}, {"what": "H", "depth_under_the_top_layer_A": 1.36, "distances_to_those_before_A": [2.71]}]}, "in the middle": {"search": "PET-MAD relaxed 554 starts, of which 486 left the phase, and r²SCAN+rVV10 relaxed 5. Of PET-MAD's starts, 8 came from the forms that like dopants or hosts take. The others ended -1.26 (out of the phase), -0.21 (out of the phase), +0.03 and +0.29 eV from this one.", "r²SCAN+rVV10_change_in_the_bonds_far_from_them_A": 0.09, "that_change_in_each_layer_from_the_top_A": [0.04, 0.08, 0.23, 0.33, 0.17, 0.15], "solution_energy_eV_per_Y": {"r²SCAN+rVV10": 0.321, "r²SCAN": 0.352, "PBEsol": 0.329, "LDA": 0.142, "one-shot HSE06": 0.459, "methods_agree_on_the_sign": "yes"}, "change_from_the_undoped_film_in_the_top's_vacuum_over_the_bottom's_eV": {"r²SCAN+rVV10": 0.16, "r²SCAN": 0.16, "PBEsol": 0.14, "LDA": 0.14}, "the_film's_own_edges_eV": {"r²SCAN+rVV10": {"top": {"ionisation_energy": 7.14, "electron_affinity": 2.58}, "bottom": {"ionisation_energy": 6.98, "electron_affinity": 2.42}, "gap": 4.56}, "one-shot HSE06": {"top": {"ionisation_energy": 7.89, "electron_affinity": 2.08}, "bottom": {"ionisation_energy": 7.73, "electron_affinity": 1.92}, "gap": 5.8}}, "r²SCAN+rVV10_sites": [{"what": "Y", "depth_under_the_top_layer_A": 8.88, "coordination": 7.7, "bond_A": 2.318, "bader_charge_e": 2.26}, {"what": "H", "depth_under_the_top_layer_A": 7.47, "distances_to_those_before_A": [2.64]}]}}, "r²SCAN+rVV10_structure_with_the_dopants_in_the_top_layer": {"cell_A": [[7.131, 0.0, 0.0], [3.565, 6.269, 0.0], [0.0, 0.0, 31.6]], "fractional_positions": {"H": "0.6377 0.2247 0.7783", "O": "0.6307 0.2387 0.7480; 0.1194 0.2616 0.7375; 0.6506 0.7608 0.7323; 0.0889 0.7607 0.7323; 0.2834 0.9334 0.6896; 0.7978 0.3933 0.6851; 0.3091 0.3934 0.6851; 0.7456 0.0090 0.6831; 0.9391 0.6217 0.6491; 0.4459 0.6086 0.6411; 0.4549 0.0622 0.6369; 0.9831 0.0623 0.6368; 0.6161 0.2680 0.6004; 0.0995 0.3014 0.5970; 0.1257 0.7229 0.5910; 0.6516 0.7230 0.5909; 0.2772 0.9454 0.5534; 0.7762 0.9482 0.5511; 0.8013 0.3862 0.5445; 0.3127 0.3864 0.5445; 0.9476 0.6049 0.5073; 0.4422 0.6161 0.5057; 0.4703 0.0486 0.4979; 0.9813 0.0487 0.4978; 0.6135 0.2727 0.4604; 0.1128 0.2751 0.4600; 0.1427 0.7099 0.4519; 0.6475 0.7102 0.4518; 0.2832 0.9337 0.4145; 0.7815 0.9378 0.4138; 0.8110 0.3747 0.4053; 0.3144 0.3748 0.4052; 0.9511 0.5969 0.3674; 0.4511 0.5979 0.3674; 0.4798 0.0388 0.3595; 0.9817 0.0392 0.3594; 0.6203 0.2601 0.3207; 0.1196 0.2620 0.3203; 0.1467 0.7053 0.3130; 0.6472 0.7055 0.3130; 0.7877 0.9236 0.2763; 0.2873 0.9238 0.2762; 0.8166 0.3666 0.2691; 0.3178 0.3669 0.2690; 0.9575 0.5852 0.2278; 0.4569 0.5867 0.2276; 0.4794 0.0395 0.2217; 0.9786 0.0396 0.2217", "Hf": "0.9660 0.5682 0.7124; 0.9667 0.0795 0.7069; 0.4541 0.0794 0.7069; 0.2924 0.4198 0.6185; 0.7881 0.4198 0.6185; 0.7898 0.9207 0.6179; 0.2964 0.9073 0.6172; 0.1251 0.2502 0.5262; 0.6272 0.2458 0.5252; 0.6272 0.7487 0.5250; 0.1243 0.7487 0.5250; 0.4633 0.5738 0.4333; 0.9645 0.5714 0.4328; 0.4615 0.0762 0.4326; 0.9627 0.0762 0.4326; 0.8006 0.8993 0.3413; 0.3012 0.8982 0.3410; 0.7981 0.4043 0.3393; 0.2987 0.4042 0.3393; 0.1388 0.2247 0.2508; 0.6400 0.2225 0.2507; 0.1316 0.7373 0.2477; 0.6312 0.7372 0.2477", "Y": "0.4541 0.5920 0.7121"}}, "notes_on_the_results": {"doubts": ["The film with the dopants in the top layer is only metastable. Another, in which the bonds far from them change by 0.49 Å, lies 0.44 eV a cell lower in r²SCAN+rVV10. No barrier towards the lower film was calculated, so this one may only rest on a shoulder on the way there.", "The film with the dopants in the second layer is only metastable. Another, in which the bonds far from them change by 0.49 Å, lies 0.63 eV a cell lower in r²SCAN+rVV10. No barrier towards the lower film was calculated, so this one may only rest on a shoulder on the way there.", "The film with the dopants in the middle is only metastable. Another, in which the bonds far from them change by 0.52 Å, lies 1.26 eV a cell lower in r²SCAN+rVV10. No barrier towards the lower film was calculated, so this one may only rest on a shoulder on the way there.", "The undoped film may have such a lower form too, whether or not its own record has found one, so this doesn't show that the dopants cause it."]}, "run_times": ["a crystal's r²SCAN+rVV10 relaxation in VASP, with steps from PET-MAD (12 atoms): 264 s on 8 vCPUs (AMD EPYC).", "a search of the faces with the learned potential PET-MAD, 2 runs (72 atoms): 217 to 561 s each on 16 vCPUs (AMD EPYC).", "a film's r²SCAN+rVV10 relaxation in VASP, with steps from PET-MAD, 19 runs (72 to 73 atoms): 696 to 3,238 s each on 16 vCPUs (AMD EPYC, Intel Xeon).", "a search of the dopants' sites with the learned potential PET-MAD, 12 runs (73 atoms): 286 to 975 s each on 32 vCPUs (AMD EPYC, Intel Xeon).", "a search of the dopants' sites with the learned potential PET-MAD, 7 runs (73 atoms): 23 to 191 s each on 8 vCPUs (AMD EPYC, Intel Xeon).", "a film's single points in VASP, in r²SCAN+rVV10, r²SCAN, PBEsol and the LDA, with Bader's charges by critic2, 4 runs (72 to 73 atoms): 1,354 to 1,739 s each on 16 vCPUs (AMD EPYC, Intel Xeon).", "a film's one-shot HSE06 single point in VASP, after one in r²SCAN+rVV10, 4 runs (72 to 73 atoms): 911 to 1,661 s each on 32 vCPUs (AMD EPYC).", "a crystal's single points in VASP, in r²SCAN+rVV10, r²SCAN, PBEsol and the LDA, with Bader's charges by critic2 (12 atoms): 244 s on 8 vCPUs (AMD EPYC).", "a crystal's one-shot HSE06 single point in VASP, after one in r²SCAN+rVV10, 2 runs (12 atoms): 135 to 234 s each on 8 vCPUs (AMD EPYC).", "a crystal's r²SCAN+rVV10 relaxation in VASP, with steps from PET-MAD (40 atoms): 1,171 s on 32 vCPUs (AMD EPYC).", "a crystal's single points in VASP, in r²SCAN+rVV10, r²SCAN, PBEsol and the LDA, with Bader's charges by critic2 (40 atoms): 1,337 s on 32 vCPUs (AMD EPYC).", "a crystal's one-shot HSE06 single point in VASP, after one in r²SCAN+rVV10 (40 atoms): 751 s on 16 vCPUs (AMD EPYC).", "a crystal's r²SCAN+rVV10 relaxation in VASP, with steps from PET-MAD (12 atoms): 473 s on 16 vCPUs (AMD EPYC).", "a crystal's single points in VASP, in r²SCAN+rVV10, r²SCAN, PBEsol and the LDA, with Bader's charges by critic2 (12 atoms): 176 s on 16 vCPUs (AMD EPYC).", "a molecule's r²SCAN+rVV10 relaxation in VASP, and its single points in the other functionals (3 atoms): 457 s on 16 vCPUs (AMD EPYC)."]}